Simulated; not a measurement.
{"material": "amorphous C₄₈Si₃₉N₁₃ at 2.506 g/cm³", "nominal_atomic_percent": {"C": 48.0, "N": 13.0, "Si": 39.0}, "how_its_cells_were_made": "Learned potentials (NEPs) cooled 6 melts of about 100 atoms (starting temperature 3800 to 4200 K) at 8.4 to 9.3 K/ps, at the stated density. Of several coolings of each, the amorphous one of lowest energy was annealed by the learned potential PET-MAD. The amorphous ones were 6 from NEP89. VASP, in r²SCAN+rVV10 without spin, then relaxed each glass's atoms at 0 K. Springs hindered gas molecules from forming while it was hot. The density is an input. So fast a quench leaves far more dangling bonds than a real film has, and the composition may really crystallise or unmix.", "cell": "Number 4 of 6. One cell's values scatter about the glass's.", "atoms_in_the_cell": {"C": 49, "N": 14, "Si": 40}, "structure": {"method": "A learned potential's quench, last relaxed in r²SCAN+rVV10 by our DFT code.", "cubic_cell_side_angstrom": 10.813, "positions_angstrom": {"C": [[2.59, 3.94, 0.87], [7.08, 7.01, 4.23], [2.24, 5.94, 4.96], [7.12, 9.58, 2.07], [9.78, 3.35, 0.77], [8.36, 4.72, 8.39], [7.43, 6.63, 10.38], [7.05, 6.48, 1.14], [1.96, 4.84, 0.03], [9.03, 2.53, 6.34], [3.16, 5.82, 8.18], [6.75, 10.64, 6.0], [9.34, 6.95, 2.68], [6.36, 2.57, 4.3], [3.58, 0.79, 0.28], [6.99, 5.37, 8.31], [0.77, 1.41, 7.01], [9.97, 6.39, 5.86], [0.2, 0.28, 6.5], [0.34, 4.32, 7.73], [3.55, 8.29, 4.06], [3.59, 3.6, 6.14], [8.51, 4.52, 4.11], [10.42, 6.66, 9.09], [0.56, 8.5, 4.22], [7.3, 1.25, 1.89], [8.65, 1.34, 9.29], [8.05, 10.68, 6.44], [8.48, 3.97, 2.75], [5.34, 0.87, 9.13], [3.8, 9.11, 4.94], [6.13, 6.56, 5.01], [1.16, 2.12, 9.86], [2.8, 10.37, 0.25], [4.52, 0.89, 10.15], [5.51, 3.92, 1.52], [9.78, 0.34, 0.77], [1.75, 10.18, 1.11], [9.61, 3.03, 2.18], [5.31, 2.08, 8.21], [5.36, 5.91, 5.85], [1.42, 0.17, 2.28], [1.43, 1.53, 2.23], [7.35, 9.63, 0.69], [6.89, 0.07, 2.7], [6.46, 6.2, 9.25], [6.32, 2.83, 7.75], [3.02, 4.41, 8.59], [10.0, 0.78, 3.9]], "N": [[1.27, 7.98, 7.1], [5.64, 10.2, 6.75], [4.24, 6.58, 0.14], [4.52, 8.7, 9.01], [7.31, 9.37, 8.79], [4.15, 5.83, 2.62], [0.71, 3.25, 4.81], [2.05, 10.26, 8.46], [4.47, 0.9, 4.78], [3.33, 3.33, 3.63], [10.06, 9.53, 8.42], [9.38, 4.6, 0.42], [2.07, 7.77, 9.91], [1.75, 7.01, 2.0]], "Si": [[1.32, 3.95, 9.24], [5.33, 5.76, 1.3], [3.87, 4.14, 2.23], [5.71, 9.86, 8.45], [7.7, 3.45, 5.33], [0.72, 9.61, 7.5], [0.02, 3.05, 6.48], [9.07, 5.6, 9.84], [6.31, 4.55, 6.81], [2.92, 9.25, 9.58], [4.66, 6.88, 9.29], [2.25, 4.03, 4.83], [2.23, 2.14, 0.64], [4.06, 10.56, 5.98], [0.01, 9.51, 0.82], [0.21, 7.81, 2.54], [8.59, 10.42, 8.2], [10.21, 1.76, 10.4], [0.78, 7.23, 5.55], [8.9, 6.28, 4.44], [0.35, 10.13, 3.62], [1.47, 6.9, 8.49], [9.89, 5.61, 7.5], [9.41, 0.79, 5.66], [0.23, 2.33, 3.43], [7.52, 7.75, 2.55], [10.04, 8.37, 9.72], [1.98, 1.21, 8.39], [3.64, 2.81, 7.82], [2.91, 6.76, 3.34], [4.49, 2.64, 4.75], [3.61, 5.56, 6.27], [6.19, 0.69, 4.38], [6.74, 3.02, 2.47], [7.78, 8.46, 10.2], [8.19, 2.76, 8.06], [9.15, 1.15, 2.3], [2.48, 6.63, 0.42], [7.93, 0.54, 0.16], [8.57, 5.51, 1.75]]}}, "density": {"method": "It's an input.", "g_per_cm3": 2.51}, "pressure": {"method": "The static pressure at that density, in r²SCAN+rVV10 by our DFT code.", "known_error": "It was within 1.5 GPa of VASP's in 19 films. It depends on the quench, and isn't a prediction of a deposited film's stress.", "gpa": -3.9}, "thermal_conductivity": {"method": "Calculated by the harmonic theory of Allen and Feldman, in r²SCAN+rVV10 without spin, by our plane-wave PAW DFT code. That relaxed the cell's atoms again at its volume, to 0.003 eV/Å, and found its force constants by perturbation theory, at 500 eV and the k-point (¼, ¼, ¼). They were interpolated to 4×4×4 wavevectors. The long-ranged forces of the Born charges are left out in this cell, where the filled and empty levels at that k-point, which may be a defect's, lie within 0.5 eV, and the levels there are smeared by 0.05 eV. A mode's diffusivity sums its couplings to the others by the heat flux, and we gave that sum's delta function a Gaussian's standard deviation of 1.7 meV, which is four spacings of the lower half of the modes. The modes have Bose–Einstein statistics, and the structure is frozen at every temperature. Anharmonicity, the long free paths of sound waves, any electrons' heat and a film's interfaces are left out.", "known_error": "It failed its check, and can read far too low. For 17 films of silicon nitride, silicon and carbon at room temperature, it gave a median 0.7 of the measured value, and 0.4 to 1.0 for eight in ten. It told them apart no better than one constant does. Hydrogenated silicon came out at a third of the measured value, and a bulk diamond-like carbon at under a tenth. Three carbon films read 0.8 to 1.5 at room temperature, and 0.4 to 0.9 at 100 K.", "cautions": ["Some of these results are doubtful; see the notes after them."], "at_300_k_w_per_m_k": 1.12, "along_x_y_and_z_at_300_k_w_per_m_k": [0.994, 1.16, 1.2], "by_temperature_w_per_m_k": {"100 K": 0.452, "150 K": 0.715, "200 K": 0.902, "250 K": 1.03, "300 K": 1.12, "400 K": 1.22, "500 K": 1.28, "600 K": 1.32}, "notes_on_the_results": {"cautions": ["In this cell, halving or doubling the Gaussian changes the value at 100 K by 20%."]}}, "run_times": ["r²SCAN+rVV10 relaxation, perturbation theory and Allen–Feldman sums in our DFT code (103 atoms): 525 s on 16 vCPUs (AMD EPYC)."]}